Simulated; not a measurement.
{"formula": "HoMn2", "space_group": "P6_3/mmc", "property": "Bader charges", "method": {"name": "r²SCAN, with Bader's analysis of the density", "program": "our DFT code", "known_error": "In our tests on ten compounds of lanthanides with 4f in the core, our DFT code's charge on the lanthanide was 0.03 to 0.08 e higher than VASP's, and no other element's differed by more."}, "notes": ["Sites are numbered by element in the order of the structure's list, and are given only where an element's atoms differ by 0.05 e or more.", "A range is over the atoms of one site, which the magnetic order or its distortion makes unlike.", "A Bader charge is not an oxidation state: in a salt it's usually smaller, and in an alloy it also counts how the atoms share the space.", "Our own script averages the atoms' charges, and gives any maximum of the density on a bond between two like atoms of a non-metal or metalloid to those atoms.", "Electrons between the atoms, as in an electride, count as an atom's unless the density has a maximum there.", "The remaining notes are on the crystal's structure and ground state.", "A real form can lie above another if it is made at high pressure or temperature. DFT can also misrank two forms, as r²SCAN puts rutile above anatase, and hcp Co above bcc.", "Ho is calculated as trivalent, with its 4f electrons held in the core, so their moment and levels are left out. Its PAW file is pslibrary's, regenerated with an added f projector that was set by agreement with VASP.", "r²SCAN can give a metal moments that are too large, or that the real one lacks, and can choose the wrong order.", "r²SCAN's large moments on Mn made several metals' volumes over 5% too large in our tests."], "caution": "The crystal's structure or ground state is in some doubt; see the notes after the results.", "structure": {"cell": {"a": 5.498, "c": 9.02}, "sites": [["Ho", "4f", "1/3", "2/3", 0.0622], ["Mn", "2a", 0, 0, 0], ["Mn", "6h", 0.8325, 0.665, 0.25]], "relaxed_in": "r²SCAN", "starting_structure": "a calculated one from the Materials Project"}, "values": {"mean_charges_e": {"Ho": 1.26, "Mn": -0.63}, "charges_of_unlike_sites_e": {"Mn1": -0.64, "Mn2": {"from": -0.66, "to": -0.6}}, "mean_basin_volumes_Å3": {"Ho": 18.2, "Mn": 20.4}}, "ground_state": {"method": "r²SCAN", "program": "our DFT code", "energy_above_hull_meV_per_atom": 11, "magnetic_order_without_4f_moments": "antiferromagnetic"}, "notes_on_the_results": {"notes": ["The remaining notes are on the crystal's structure and ground state.", "The crystal lies 11 meV per atom above another structure of this formula, a measured one (COD 1541173) in space group Fd-3m.", "A non-collinear magnetic order, of which none was calculated, is likely to be lower.", "In its magnetic order, a distortion strains the crystal by up to 0.5% and shifts atoms by up to 0.09 Å, which is averaged out in the structure that is given."]}, "run_times": {"this_property": ["Our DFT code, r²SCAN single point with Bader charges (24 atoms, 192 k-points, spin-polarised): 4.0 min on 16 vCPUs (AMD EPYC)."]}}